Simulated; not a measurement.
{"formula": "TaAlGe", "space_group": "F222", "property": "orbital make-up of the electronic states", "method": {"name": "r²SCAN, with Löwdin's projections of the states", "program": "our DFT code", "known_error": "In our tests on 61 crystals, our DFT code and VASP agreed within 0.05 eV on a centre and 1 point on a share nine times in ten, but another choice of orbitals often changes a share by 10 to 60% of itself, and typically moves a centre by 0.1 eV, or by 0.3 for an early metal's d and 0.7 for a metal's p."}, "notes": ["Our DFT code projects the states on free atoms' orbitals, made orthogonal by Löwdin's method, and our own script averages over energy, so counts and shares are approximate.", "A shell's centre is the mean energy of the middle 80% of its filled states, over all its element's atoms, and its marks are the means around their 10% and 90% points. Its count includes its share of the bonds, so a formally empty shell has one too.", "Energies are from the Fermi level, and states are counted down to −17 eV. A shell may have gaps between its marks, so its centre is a mean and needn't be a level. Weight in a distant band can pull a mark far out, and the centre too.", "Densities of states are of both spins, and are converged to about 5%, except beside narrow peaks and in dips. Those at the Fermi level are averaged over about 0.1 eV, so beside a steep edge they take in its tail.", "The rest of the states lies in shells that aren't named, such as most elements' outer s, or in no orbital, as between the atoms. Most metals' empty p shells aren't projected on, so their neighbours' counts and shares take in part of that weight.", "These states are calculated without spin–orbit coupling, which would split Ta 5d."], "caution": "The crystal's structure or ground state is in some doubt; see the notes after the results.", "structure": {"cell": {"a": 5.045, "b": 8.575, "c": 8.94}, "sites": [["Ta", "4a", 0, 0, 0], ["Ta", "4c", 0.25, 0.25, 0.25], ["Al", "8i", 0.25, 0.5838, 0.25], ["Ge", "8f", 0, 0.3364, 0]], "relaxed_in": "r²SCAN", "starting_structure": "a calculated one from the Alexandria database"}, "values": {"filled_shells": {"Ta 5d": {"electrons_per_atom": 4.3, "centre_eV": -2.06, "lower_mark_eV": -5.9, "upper_mark_eV": -0.5}, "Al 3p": {"electrons_per_atom": 2.1, "centre_eV": -3.54, "lower_mark_eV": -9.4, "upper_mark_eV": -0.9}, "Ge 4s": {"electrons_per_atom": 1.3, "centre_eV": -8.52, "lower_mark_eV": -11.4, "upper_mark_eV": -3.2}, "Ge 4p": {"electrons_per_atom": 2.7, "centre_eV": -3.54, "lower_mark_eV": -7.9, "upper_mark_eV": -1.0}}, "states_at_the_fermi_level_per_eV_per_atom": 0.3, "mean_states_per_eV_per_atom_in_ranges_from_the_fermi_level": {"−1.5 to 0 eV": 0.72, "−0.3 to 0 eV": 0.37, "0 to 0.3 eV": 0.24, "0 to 1.5 eV": 0.29}, "shares_at_the_fermi_level_percent": {"Ta 5d": 71, "Ge 4p": 13, "Al 3p": 10, "Ge 4s": 2, "the rest": 4}, "states_at_the_fermi_level_per_eV_per_atom_of_its_element": {"Ta 5d": 0.64, "Al 3p": 0.095, "Ge 4s": 0.016, "Ge 4p": 0.12}}, "ground_state": {"method": "r²SCAN", "program": "our DFT code", "energy_above_hull_meV_per_atom": 49, "magnetic_order": "none"}, "notes_on_the_results": {"notes": ["Within 1.5 eV of the Fermi level the density of states, per eV and atom and averaged over about 0.1 eV, is highest (1.07) at −1.35 eV. It stays above half of that from −2.18 to −0.53 eV, which reaches beyond those 1.5 eV. Within 1.5 eV of the Fermi level it is lowest (0.18) at +0.45 eV.", "The remaining notes are on the crystal's structure and ground state.", "Another structure of this formula, one from OQMD in space group Fdd2, lies 32 meV per atom below the crystal."]}, "run_times": {"this_property": ["Our DFT code, r²SCAN single point with density of states (6 atoms, 9×9×9 k-mesh, 17×17×17 k-mesh for the density of states): 30 s on 16 vCPUs (AMD EPYC)."]}}